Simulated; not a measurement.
{"material": "Ce(111) on ZrC(001) (rock salt structure)", "family": "metal films on conducting carbides and nitrides", "design": {"metal": "Ce(111)", "substrate": "ZrC(001)"}, "interface": "Ce(111) on ZrC(001) (rock salt structure)", "metal_structure": "fcc", "model": "A clean film on a clean face, at 0 K. It is strained to a common cell with at least six of its atoms to a layer, and never to a smaller one or a multiple of that, even where the two lattices match, so it usually meets the face at many different sites. The work of adhesion is the work to part them, or twice the metal's surface energy if that is less. The contact angle follows from it by the Young–Dupré equation.", "method": "r²SCAN+rVV10 with PAW at 450 eV, in the DFT code. The learned potential PET-MAD searched for the face's reconstruction and the film's placing, and DFT relaxed the lowest that it found, with the ceramic's lower half held and the film's outer layers rigid. There is no dipole correction. Each material's crystal and surface energy, and an insulator's band edges, were calculated once beforehand, and aren't among this design's timed runs.", "check_against_measurements": {"summary": "The work of adhesion was compared with published wetting, mostly read at second hand (Samsonov 1980, Xiao 1996, Nicholas 1998, Frage 2002, and others). Nearly all is of liquid drops, whose works were divided by 0.78, the median ratio of the liquids' measured tensions to the calculated surface energies. Only six pairs on these crystals were scored, too few for a verdict. Changes between Ag, Cu, Co and Ni on TiN were 0.89 J/m² off, against 1.68 for predicting none. The one change of substrate was 2.7 J/m² off, against a single doubtful angle for Co on ZrN, so the least change is supported only for a change of metal. On TiN and TiC, Ag, Cu, Co and Sn came out 0.5 to 1.2 J/m² too high. Pairs that reacted in the laboratory or were disputed were left out, though some are allowed here, such as Co on TiC. The angle was not scored, and the height is unchecked. Those six are all on the rock salt structure. Two that were found later, Cu on Mo₂C and Ag on Ti₂SnC, were missed by 0.1 and 0.2 J/m². The second was calculated to wet fully, so its value is just twice silver's surface energy. The other structures are unchecked, as are films of Sb, Bi and compounds.", "properties": {"work of adhesion": {"bar": "missed, with an error in a change of 1.30 J/m² where at most 0.45 was allowed, on 4 independent changes where 8 were needed", "least_change_taken_as_resolved": "1.5 J/m²"}}}, "caution": "Some of these results are doubtful; see the notes after them.", "work_of_adhesion_J_per_m2": 2.2, "work_to_part_J_per_m2": 2.2, "work_to_part_before_sides_relax_J_per_m2": 2.73, "work_to_part_by_PET_MAD_J_per_m2": 2.28, "contact_angle_degrees": 58, "metal_surface_energy_J_per_m2": 1.44, "ceramic_surface_energy_mean_of_both_faces_J_per_m2": 2.0, "first_layer_above_highest_ceramic_atom_angstrom": 2.37, "first_layer_to_nearest_ceramic_atom": {"Ce–Zr": {"least_angstrom": 3.08, "mean_angstrom": 3.31}, "Ce–C": {"least_angstrom": 2.53, "mean_angstrom": 2.72}}, "in_the_top_angstrom_of_a_cell_of_the_bare_face": "1 C and 1 Zr", "area_angstrom2": 110.6, "film_principal_strains": [0.0524, -0.0528], "angle_as_laid_between_film_shortest_in_plane_bond_and_face_shortest_repeat_degrees": 14.0, "k_mesh": [3, 2, 1], "structure_relaxed_by_PET_MAD": {"cell_angstrom": [[-6.651, 6.651, 0.0], [-9.977, -6.651, 0.0], [0.0, 0.0, 28.675]], "elements": ["Zr", "Zr", "Zr", "Zr", "Zr", "Zr", "Zr", "Zr", "Zr", "Zr", "C", "C", "C", "C", "C", "C", "C", "C", "C", "C", "Zr", "Zr", "Zr", "Zr", "Zr", "Zr", "Zr", "Zr", "Zr", "Zr", "C", "C", "C", "C", "C", "C", "C", "C", "C", "C", "Zr", "Zr", "Zr", "Zr", "Zr", "Zr", "Zr", "Zr", "Zr", "Zr", "C", "C", "C", "C", "C", "C", "C", "C", "C", "C", "Zr", "Zr", "Zr", "Zr", "Zr", "Zr", "Zr", "Zr", "Zr", "Zr", "C", "C", "C", "C", "C", "C", "C", "C", "C", "C", "Ce", "Ce", "Ce", "Ce", "Ce", "Ce", "Ce", "Ce", "Ce", "Ce", "Ce", "Ce", "Ce", "Ce", "Ce", "Ce", "Ce", "Ce", "Ce", "Ce", "Ce", "Ce", "Ce", "Ce", "Ce", "Ce", "Ce", "Ce", "Ce", "Ce", "Ce", "Ce", "Ce", "Ce", "Ce", "Ce", "Ce", "Ce", "Ce", "Ce", "Ce", "Ce", "Ce", "Ce", "Ce", "Ce", "Ce", "Ce"], "positions_angstrom": [[-11.639, 1.663, 5.564], [-8.314, -1.663, 5.564], [-8.314, 1.663, 5.564], [-8.314, 4.988, 5.564], [-4.988, -1.663, 5.564], [-4.988, 1.663, 5.564], [-4.988, 4.988, 5.564], [-1.663, 1.663, 5.564], [-11.639, -1.663, 5.564], [-8.314, -4.988, 5.564], [-13.302, -0.001, 5.5], [-9.976, -3.326, 5.5], [-9.976, -0.001, 5.5], [-9.976, 3.324, 5.5], [-6.651, -3.326, 5.5], [-6.651, -0.001, 5.5], [-6.651, 3.324, 5.5], [-3.325, -0.001, 5.5], [-3.325, 3.324, 5.5], [-6.651, 6.65, 5.5], [-13.302, 0.0, 7.834], [-9.977, -3.326, 7.834], [-9.977, 0.0, 7.834], [-9.977, 3.326, 7.834], [-6.651, -3.326, 7.834], [-6.651, 0.0, 7.834], [-6.651, 3.326, 7.834], [-3.326, 0.0, 7.834], [-3.326, 3.326, 7.834], [0.0, 0.0, 7.834], [-11.639, 1.663, 7.834], [-8.314, -1.663, 7.834], [-8.314, 1.663, 7.834], [-8.314, 4.988, 7.834], [-4.988, -1.663, 7.834], [-4.988, 1.663, 7.834], [-4.988, 4.988, 7.834], [-1.663, 1.663, 7.834], [-11.639, -1.663, 7.834], [-8.314, -4.988, 7.834], [-11.64, 1.664, 10.166], [-8.31, -1.665, 10.161], [-8.314, 1.661, 10.121], [-8.307, 4.989, 10.157], [-4.984, -1.66, 10.15], [-4.993, 1.664, 10.152], [-4.99, 4.998, 10.161], [-1.657, 1.662, 10.152], [-11.644, -1.662, 10.148], [-8.309, -4.988, 10.124], [-13.309, 0.01, 10.224], [-9.962, -3.334, 10.207], [-9.967, 0.004, 10.2], [-9.964, 3.314, 10.211], [-6.659, -3.338, 10.209], [-6.663, 0.003, 10.211], [-6.658, 3.317, 10.222], [-3.324, -0.003, 10.19], [-3.326, 3.326, 10.188], [0.01, 0.007, 10.224], [-13.302, -0.018, 12.455], [-9.995, -3.344, 12.422], [-9.988, -0.034, 12.406], [-9.942, 3.356, 12.424], [-6.624, -3.317, 12.428], [-6.634, 0.004, 12.432], [-6.627, 3.332, 12.444], [-3.32, 0.007, 12.402], [-3.326, 3.318, 12.395], [-6.667, 6.641, 12.456], [-11.637, 1.672, 12.695], [-8.315, -1.663, 12.714], [-8.344, 1.637, 12.962], [-8.309, 5.009, 12.611], [-4.984, -1.661, 12.58], [-4.985, 1.653, 12.587], [-14.963, -1.678, 12.599], [-11.647, -4.972, 12.571], [-11.641, -1.66, 12.591], [-8.296, -4.961, 12.97], [-24.828, -0.124, 15.162], [-21.397, 1.232, 15.073], [-18.432, 1.938, 15.059], [-25.108, -2.966, 15.129], [-21.782, -1.855, 15.031], [-18.554, -1.55, 15.125], [-15.904, 0.646, 15.461], [-23.255, -5.133, 15.246], [-27.15, 1.749, 15.055], [-23.995, 2.496, 15.425], [-21.336, 4.683, 15.074], [-28.09, -1.563, 15.071], [-26.546, 1.004, 17.641], [-23.251, 2.325, 18.047], [-20.339, 3.527, 17.45], [-27.12, -2.304, 17.61], [-24.047, -1.03, 17.713], [-20.909, 0.203, 17.565], [-18.231, 1.035, 17.681], [-24.946, -4.286, 18.162], [-21.784, -3.039, 17.52], [-19.048, -2.416, 17.714], [-22.509, 5.701, 17.78], [-29.258, 0.102, 17.822], [-28.12, 1.391, 20.508], [-25.072, 2.499, 20.508], [-22.024, 3.608, 20.508], [-18.975, 4.716, 20.508], [-25.903, -0.826, 20.508], [-22.855, 0.282, 20.508], [-19.806, 1.391, 20.508], [-16.758, 2.499, 20.508], [-23.686, -3.043, 20.508], [-20.638, -1.935, 20.508], [-17.59, -0.826, 20.508], [-14.541, 0.282, 20.508], [-24.61, 0.652, 23.175], [-21.562, 1.76, 23.175], [-18.513, 2.869, 23.175], [-25.441, -2.674, 23.175], [-22.393, -1.565, 23.175], [-19.345, -0.457, 23.175], [-16.296, 0.652, 23.175], [-23.224, -4.891, 23.175], [-26.827, 2.869, 23.175], [-23.779, 3.977, 23.175], [-20.73, 5.086, 23.175], [-27.658, -0.457, 23.175]]}, "structure_relaxed_by_DFT": {"cell_angstrom": [[-6.651, 6.651, 0.0], [-9.977, -6.651, 0.0], [0.0, 0.0, 28.675]], "elements": ["Zr", "Zr", "Zr", "Zr", "Zr", "Zr", "Zr", "Zr", "Zr", "Zr", "C", "C", "C", "C", "C", "C", "C", "C", "C", "C", "Zr", "Zr", "Zr", "Zr", "Zr", "Zr", "Zr", "Zr", "Zr", "Zr", "C", "C", "C", "C", "C", "C", "C", "C", "C", "C", "Zr", "Zr", "Zr", "Zr", "Zr", "Zr", "Zr", "Zr", "Zr", "Zr", "C", "C", "C", "C", "C", "C", "C", "C", "C", "C", "Zr", "Zr", "Zr", "Zr", "Zr", "Zr", "Zr", "Zr", "Zr", "Zr", "C", "C", "C", "C", "C", "C", "C", "C", "C", "C", "Ce", "Ce", "Ce", "Ce", "Ce", "Ce", "Ce", "Ce", "Ce", "Ce", "Ce", "Ce", "Ce", "Ce", "Ce", "Ce", "Ce", "Ce", "Ce", "Ce", "Ce", "Ce", "Ce", "Ce", "Ce", "Ce", "Ce", "Ce", "Ce", "Ce", "Ce", "Ce", "Ce", "Ce", "Ce", "Ce", "Ce", "Ce", "Ce", "Ce", "Ce", "Ce", "Ce", "Ce", "Ce", "Ce", "Ce", "Ce"], "positions_angstrom": [[-11.639, 1.663, 5.564], [-8.314, -1.663, 5.564], [-8.314, 1.663, 5.564], [-8.314, 4.988, 5.564], [-4.988, -1.663, 5.564], [-4.988, 1.663, 5.564], [-4.988, 4.988, 5.564], [-1.663, 1.663, 5.564], [-11.639, -1.663, 5.564], [-8.314, -4.988, 5.564], [-13.302, -0.001, 5.5], [-9.976, -3.326, 5.5], [-9.976, -0.001, 5.5], [-9.976, 3.324, 5.5], [-6.651, -3.326, 5.5], [-6.651, -0.001, 5.5], [-6.651, 3.324, 5.5], [-3.325, -0.001, 5.5], [-3.325, 3.324, 5.5], [-6.651, 6.65, 5.5], [-13.302, 0.0, 7.834], [-9.977, -3.326, 7.834], [-9.977, 0.0, 7.834], [-9.977, 3.326, 7.834], [-6.651, -3.326, 7.834], [-6.651, 0.0, 7.834], [-6.651, 3.326, 7.834], [-3.326, 0.0, 7.834], [-3.326, 3.326, 7.834], [0.0, 0.0, 7.834], [-11.639, 1.663, 7.834], [-8.314, -1.663, 7.834], [-8.314, 1.663, 7.834], [-8.314, 4.988, 7.834], [-4.988, -1.663, 7.834], [-4.988, 1.663, 7.834], [-4.988, 4.988, 7.834], [-1.663, 1.663, 7.834], [-11.639, -1.663, 7.834], [-8.314, -4.988, 7.834], [-11.634, 1.662, 10.16], [-8.31, -1.665, 10.162], [-8.309, 1.657, 10.144], [-8.312, 4.991, 10.148], [-4.99, -1.656, 10.156], [-4.993, 1.659, 10.151], [-4.982, 5.001, 10.157], [-1.658, 1.663, 10.151], [-11.639, -1.66, 10.155], [-8.307, -4.99, 10.139], [-13.302, 0.012, 10.213], [-9.968, -3.334, 10.192], [-9.967, 0.001, 10.205], [-9.966, 3.325, 10.193], [-6.65, -3.334, 10.206], [-6.662, 0.003, 10.209], [-6.649, 3.325, 10.19], [-3.327, -0.002, 10.185], [-3.325, 3.329, 10.181], [0.008, 0.006, 10.2], [-13.288, -0.002, 12.47], [-9.99, -3.344, 12.422], [-9.98, -0.027, 12.441], [-9.949, 3.349, 12.413], [-6.605, -3.332, 12.442], [-6.659, 0.0, 12.474], [-6.622, 3.345, 12.405], [-3.324, 0.006, 12.416], [-3.324, 3.326, 12.404], [-6.666, 6.636, 12.442], [-11.61, 1.671, 12.64], [-8.313, -1.677, 12.652], [-8.315, 1.664, 12.757], [-8.306, 5.003, 12.579], [-4.982, -1.656, 12.586], [-4.99, 1.667, 12.587], [-14.954, -1.666, 12.57], [-11.649, -4.978, 12.558], [-11.641, -1.662, 12.579], [-8.293, -4.968, 12.834], [-25.145, 0.027, 15.48], [-21.347, 1.225, 15.124], [-18.415, 2.076, 15.101], [-25.096, -2.653, 15.086], [-21.805, -1.642, 15.111], [-18.469, -1.611, 15.112], [-15.976, 0.655, 15.392], [-23.371, -5.069, 15.442], [-27.29, 1.864, 15.114], [-23.938, 2.441, 15.267], [-21.432, 4.8, 15.107], [-28.244, -1.605, 15.116], [-26.572, 1.145, 17.818], [-23.47, 2.515, 17.896], [-20.405, 3.495, 17.809], [-27.262, -2.2, 17.751], [-24.165, -0.899, 17.88], [-21.163, 0.191, 17.766], [-18.166, 1.138, 17.796], [-25.074, -4.154, 17.944], [-21.957, -3.088, 17.74], [-19.014, -2.083, 17.856], [-22.573, 5.747, 17.818], [-29.538, 0.181, 17.789], [-28.524, 1.209, 20.385], [-25.476, 2.317, 20.385], [-22.427, 3.426, 20.385], [-19.379, 4.534, 20.385], [-26.307, -1.008, 20.385], [-23.259, 0.1, 20.385], [-20.21, 1.209, 20.385], [-17.162, 2.317, 20.385], [-24.09, -3.225, 20.385], [-21.042, -2.117, 20.385], [-17.993, -1.008, 20.385], [-14.945, 0.1, 20.385], [-25.014, 0.47, 23.053], [-21.965, 1.578, 23.053], [-18.917, 2.687, 23.053], [-25.845, -2.856, 23.053], [-22.797, -1.747, 23.053], [-19.748, -0.639, 23.053], [-16.7, 0.47, 23.053], [-23.628, -5.073, 23.053], [-27.231, 2.687, 23.053], [-24.182, 3.795, 23.053], [-21.134, 4.904, 23.053], [-28.062, -0.639, 23.053]]}, "notes_on_the_results": {"warnings": ["The first layer's atoms have moved sideways against one another by 0.7 Å in rms, so that layer has turned or rearranged under the rest of the film, and the results are for that structure. In PET-MAD this placing takes 2.28 J/m² to part, against a median of 2.25 for all 16.", "The ceramic's highest atom, from which the height is taken, is one C that stands 0.32 Å higher than the top of the bare face. It needn't have risen alone.", "Relaxed from where they part, the two sides would give 2.26 J/m². The work to part is less, since a side lies lower when it's relaxed as it was first made."]}, "run_times": ["search of a film's placings with PET-MAD (128 atoms): 87 s on 16 vCPUs (AMD EPYC).", "r²SCAN+rVV10 relaxation of a slab, 11 runs (48 to 128 atoms): 4,172 to 5,396 s each on 16 vCPUs (AMD EPYC, Intel Xeon).", "r²SCAN+rVV10 relaxation of a slab, 2 runs (80 atoms): 39 to 182 s each on 16 vCPUs (AMD EPYC)."]}